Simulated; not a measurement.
{"material": "amorphous In₆₂Zn₃₈ oxide", "family": "amorphous oxide semiconductors", "design": {"base": "Zn", "second": "In", "second_percent": 62, "third": null, "third_percent": 0, "fourth": null, "fourth_percent": 0}, "nominal_atomic_percent": {"In": 26.84, "O": 56.71, "Zn": 16.45}, "method": "The learned potential PET-MAD-S 1.6 cooled 6 melts of about 97 atoms (starting temperature 2900 to 3400 K) at 67 to 220 K/ps, with its pressure corrected to DFT's, to 45% of their starting temperature, and then to 300 K in a few ps. r²SCAN+rVV10 then relaxed each glass's atoms and volume at 0 K. Springs kept the hot anions from pairing. So fast a quench leaves more disorder than a real glass has, and the composition may really crystallise or unmix. VASP then calculated the cells in r²SCAN+rVV10 at one k-point, without spin. A cell counts as relaxed if no force is over 0.15 eV/Å. A learned potential proposes how the ions follow a strain or a field, and directions in which it slides are pinned. That can leave one cell's modulus a fifth too high. The moduli are Voigt's averages, an upper bound. Neighbours are counted within 1.32 times the cation's usual distance to its three nearest anions, and their means are over the cations. The mean bond length averages each kind of bond's median. The formation energy is from the elements' crystals and molecules, whose runs had their own cutoff and k-meshes, with no correction. The electrons' responses are plain r²SCAN's. ε∞ is from our DFT code, by perturbation theory on a 3×3×3 mesh, with the cells as VASP had relaxed them. The ions' part of κ is VASP's, with Born charges from a finite field at one k-point. The spectrum is VASP's, of independent electrons on a 3×3×3 mesh, with the empty bands raised by HSE06's shift. Tauc's line is fitted where α is 30,000 to 200,000 per cm, and no gap is given where it ends well below the cells' lowest transitions. The index is at 633 nm, from our DFT code's ε∞, with that spectrum's dispersion.", "check_against_measurements": {"summary": "Against measurements on dense films and bulk glasses of oxides and oxynitrides, this method's mean error, and its root-mean-square error in a change, were: density 1% low and 5% (45 cases); Young's modulus 18% low and 21% (29 cases); index 1% high and 3% (34 cases); dielectric constant κ 3% low and 37% (76 cases); Tauc gap 13% low and 23% (31 cases, and 1 with no value). Over amorphous materials of all sorts, they were 1% high and 2% for 50 bond lengths, and 1% high and 13% for 53 coordination numbers. No formation energy or thermal conductivity was compared. Those cases had ε∞ from VASP's finite field at one k-point, so the index and κ with our DFT code's ε∞ haven't been compared with measurements.", "properties": {"density": {"bar": "met", "least_change_taken_as_resolved": "12%"}, "Young's modulus": {"bar": "missed, with an error in a change of 21% (23% among films), against a bar of 11% and 64% for predicting no change", "least_change_taken_as_resolved": "26%"}, "refractive index": {"bar": "missed, with an error in a change of 4.1% among films, against a bar of 3.5% and 19% for predicting no change", "least_change_taken_as_resolved": "7%"}, "dielectric constant κ": {"bar": "missed, with an error in a change of 37% (45% among films), against a bar of 15% and 90% for predicting no change", "least_change_taken_as_resolved": "57%"}, "mean bond length": {"bar": "missed, with an error in a change of 2.7% among films, against a bar of 2% and 22% for predicting no change", "least_change_taken_as_resolved": "4%"}, "mean coordination number": {"bar": "missed, with an error in a change of 13% (15% among films), against a bar of 10% and 69% for predicting no change", "least_change_taken_as_resolved": "17%"}}}, "density_g_per_cm3": {"mean": 6.444, "standard_error": 0.044, "cells": 6}, "youngs_modulus_gpa": {"mean": 104.497, "standard_error": 3.93, "cells": 6}, "refractive_index": {"mean": 2.203, "standard_error": 0.005, "cells": 4}, "static_dielectric_constant": {"mean": 13.916, "standard_error": 0.384, "cells": 4}, "mean_coordination": {"mean": 5.048, "standard_error": 0.036, "cells": 6}, "mean_bond_length_angstrom": {"mean": 2.106, "standard_error": 0.004, "cells": 6}, "formation_energy_ev_per_atom": {"mean": -1.695, "standard_error": 0.005, "cells": 6}, "reuss_lower_bound_on_youngs_modulus_gpa": 92.415, "neighbours": {"In": {"O": {"number": 5.519, "median_distance_angstrom": 2.157}}, "O": {"In": {"number": 2.609, "median_distance_angstrom": 2.157}, "Zn": {"number": 1.245, "median_distance_angstrom": 2.0}}, "Zn": {"O": {"number": 4.281, "median_distance_angstrom": 2.0}}}, "notes_on_the_results": {"remarks": ["3 of the 6 melts showed Bragg peaks at first, and ended amorphous only when cooled again, faster.", "HSE06's highest filled and lowest empty levels at Γ, which may be a defect's, lie 2.15, 2.23, 2.33, 2.02 eV apart in the cells. It puts the six levels on each side of the gap 1.15 eV further apart, on average, than r²SCAN does.", "No Tauc gap is given, since the fitted line ends below the cells' lowest transitions.", "The cells' own indices are 2.217, 2.195, 2.198, 2.201, and those cells' mean density is 6.432 g/cm³."]}, "run_times": ["melt and quench on the learned potential PET-MAD-S 1.6, 2 runs (97 atoms): 3,447 to 5,410 s each on 16 vCPUs (AMD EPYC, Intel Xeon).", "r²SCAN response to a field in our DFT code, 4 runs (97 atoms): 27 to 47 s each on one H100."]}